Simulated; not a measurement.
{"formula": "Zn13Ga3", "space_group": "Amm2", "property": "electric field gradients and quadrupole couplings", "method": {"name": "r²SCAN", "program": "dft", "known_error": "In our tests on 74 crystals, 83 quadrupole couplings of various elements lay typically 10% from the measured ones, and within 25% four times in five, though small ones can be far off."}, "notes": ["The gradients are for atoms at rest. Vzz is the tensor's principal value of largest size. A coupling is the size of eQVzz/h, for the isotope's tabulated quadrupole moment Q (Stone, IAEA, INDC(NDS)-0833, 2021). A site's number counts its element's sites in the structure's order."], "caution": "Some of these results are doubtful; see the notes after them.", "values": {"sites": {"Zn1": {"Vzz_1e21_V_per_m2": -4.98, "asymmetry": 0.69, "isotope": "67Zn", "quadrupole_coupling_size_MHz": 14.7, "highest_NQR_line_MHz": 4.09}, "Zn2": {"Vzz_1e21_V_per_m2": -3.8, "asymmetry": 0.78, "isotope": "67Zn", "quadrupole_coupling_size_MHz": 11.2, "highest_NQR_line_MHz": 3.08}, "Zn3": {"Vzz_1e21_V_per_m2": -4.61, "asymmetry": 0.83, "isotope": "67Zn", "quadrupole_coupling_size_MHz": 13.6, "highest_NQR_line_MHz": 3.7}, "Zn4": {"Vzz_1e21_V_per_m2": -5.65, "asymmetry": 0.61, "isotope": "67Zn", "quadrupole_coupling_size_MHz": 16.7, "highest_NQR_line_MHz": 4.71}, "Zn5": {"Vzz_1e21_V_per_m2": -5.12, "asymmetry": 0.66, "isotope": "67Zn", "quadrupole_coupling_size_MHz": 15.1, "highest_NQR_line_MHz": 4.23}, "Zn6": {"Vzz_1e21_V_per_m2": -5.13, "asymmetry": 0.71, "isotope": "67Zn", "quadrupole_coupling_size_MHz": 15.1, "highest_NQR_line_MHz": 4.2}, "Zn7": {"Vzz_1e21_V_per_m2": -5.87, "asymmetry": 0.65, "isotope": "67Zn", "quadrupole_coupling_size_MHz": 17.3, "highest_NQR_line_MHz": 4.86}, "Ga1": {"Vzz_1e21_V_per_m2": -6.39, "asymmetry": 0.6, "Vzz_axis": "along a (towards a neighbouring Zn)", "isotope": "69Ga", "quadrupole_coupling_size_MHz": 26.4, "highest_NQR_line_MHz": 14.0}, "Ga2": {"Vzz_1e21_V_per_m2": 3.43, "asymmetry": 0.9, "Vzz_axis": "along c", "isotope": "69Ga", "quadrupole_coupling_size_MHz": 14.2, "highest_NQR_line_MHz": 7.99}}}, "structure": {"cell": {"a": 5.036, "b": 8.326, "c": 13.134}, "sites": [["Zn", "2a", 0, 0, -0.0011], ["Zn", "2a", 0, 0, 0.4931], ["Zn", "2b", 0.5, 0, 0], ["Zn", "4c", 0.2494, 0, 0.3146], ["Zn", "4d", 0, 0.2496, 0.2436], ["Zn", "4e", 0.5, 0.2492, 0.2437], ["Zn", "8f", 0.2496, 0.2506, 1.0674], ["Ga", "2b", 0.5, 0, 0.4921], ["Ga", "4c", 0.2505, 0, 0.8207]], "relaxed_in": "r²SCAN", "starting_structure": "a calculated one from the Alexandria database"}, "ground_state": {"method": "r²SCAN", "program": "dft", "energy_above_hull_meV_per_atom": 28, "magnetic_order": "none"}, "notes_on_the_results": {"notes": ["By Löwdin's projections, Ga1's p orbital along the axis of Vzz holds 1.22 electrons, and the two across it 1.11 each on average; Ga2's p orbital along the axis of Vzz holds 1.03 electrons, and the two across it 0.98 each on average. These counts move charge from anions to cations, so they compare only between sites with like neighbours, and to about 0.03 electron. In our tests an imbalance of under 0.2 electron followed the gradient poorly.", "At Zn1, Zn2, Zn3, Zn4, Zn5, Zn6 and Zn7, a coarser mesh of k-points may change the gradient by up to a quarter, or by 0.04 × 10²¹ V/m² where it is small.", "Where the asymmetry is near 1, Vzz's sign and axis say little.", "The remaining notes are on the crystal's structure and ground state.", "The crystal's relaxation moved far from the starting structure."]}, "run_times": {"this_property": ["r²SCAN single point with electric field gradients, 2 runs (16 atoms): 19 s (336 k-points) and 43 s (704 k-points) on 16 vCPUs (AMD EPYC).", "r²SCAN single point (16 atoms, 336 k-points): 24 s on 16 vCPUs (AMD EPYC).", "Together these used 23 vCPU-minutes."]}}